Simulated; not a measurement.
{"formula": "Sr3PoSe2", "space_group": "P-3m1", "property": "orbital make-up of the electronic states", "method": {"name": "r²SCAN+rVV10, with Löwdin's projections of the states", "program": "our DFT code", "known_error": "In our tests on 61 crystals, our DFT code and VASP agreed within 0.05 eV on a centre and 1 point on a share nine times in ten, but another choice of orbitals often changes a share by 10 to 60% of itself, and typically moves a centre by 0.1 eV, or by 0.3 for an early metal's d and 0.7 for a metal's p."}, "notes": ["Our DFT code projects the states on free atoms' orbitals, made orthogonal by Löwdin's method, and our own script averages over energy, so counts and shares are approximate.", "A shell's centre is the mean energy of the middle 80% of its filled states, over all its element's atoms, and its marks are the means around their 10% and 90% points. Its count includes its share of the bonds, so a formally empty shell has one too.", "Energies are from the valence-band top, and states are counted down to −17 eV. A shell may have gaps between its marks, so its centre is a mean and needn't be a level. Weight in a distant band can pull a mark far out, and the centre too.", "The shares of the highest filled and the lowest empty state are means over any states that are degenerate with them. Those within 0.3 eV can differ, since a flatter band nearby can outweigh that state.", "The rest of the states lies in shells that aren't named, such as most elements' outer s, or in no orbital, as between the atoms. Most metals' empty p shells aren't projected on, so their neighbours' counts and shares take in part of that weight.", "The empty d shell of Sr is projected on for the shares, and not for the counts.", "The d shell of Sr is wide enough to take in part of the neighbours' states, so its weight in the filled states can be too high.", "These states are calculated without spin–orbit coupling, which would split Po 6p and Se 4p.", "The remaining notes are on the crystal's structure and ground state.", "Nearly all the compounds of Po from which the hull is built are copies of like elements' compounds, so a missing competing phase is likelier than usual.", "Without spin–orbit coupling, the gap in r²SCAN+rVV10 of a compound of Pb, Bi or Po can be far wider than the real one, as it is in PbTe and Bi₂Te₃.", "With spin–orbit coupling a gap in r²SCAN+rVV10 is usually too narrow, so it needn't be nearer the real one than the gap without."], "values": {"filled_shells": {"Po 6p": {"electrons_per_atom": 5.4, "centre_eV": -1.3, "lower_mark_eV": -2.4, "upper_mark_eV": -0.5}, "Se 4p": {"electrons_per_atom": 5.4, "centre_eV": -2.11, "lower_mark_eV": -2.9, "upper_mark_eV": -1.5}}, "shares_within_0.3_eV_of_the_valence_band_top_percent": {"Po 6p": 77, "Sr 4d": 15, "Se 4p": 7, "the rest": 1}, "shares_within_0.3_eV_of_the_conduction_band_bottom_percent": {"Sr 4d": 95, "Se 4p": 1, "Po 6p": 1, "the rest": 3}, "shares_of_the_highest_filled_state_percent": {"Po 6p": 77, "Se 4p": 12, "Sr 4d": 10, "the rest": 1}, "shares_of_the_lowest_empty_state_percent": {"Sr 4d": 98, "the rest": 2}}, "structure": {"cell": {"a": 4.539, "c": 11.173}, "sites": [["Sr", "1a", 0, 0, 0], ["Sr", "2d", "1/3", "2/3", 0.3147], ["Po", "1b", 0, 0, 0.5], ["Se", "2d", "1/3", "2/3", 0.8424]], "relaxed_in": "r²SCAN+rVV10", "starting_structure": "a guess, made by putting other elements into another crystal's structure, with its cell estimated from like compounds, by learned potentials and a fit to DFT's volumes"}, "ground_state": {"method": "r²SCAN+rVV10", "program": "our DFT code", "energy_above_hull_meV_per_atom": 25, "magnetic_order": "none"}, "run_times": {"this_property": ["Our DFT code, r²SCAN+rVV10 single point with density of states, 2 runs (6 atoms, 147 k-points, 980-point k-mesh for the density of states): 10 to 11 s each on 16 vCPUs (Intel Xeon).", "Of these, the runs added for the analysis of the shells (methods run: r²SCAN+rVV10) used 2.7 vCPU-minutes.", "Of these, the runs added for the analysis of the band edges (methods run: r²SCAN+rVV10) used 2.9 vCPU-minutes.", "A calculation may also rest on runs that weren't added for it."]}}